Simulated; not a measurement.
{"formula": "Er2(SeO3)3", "space_group": "P-1", "property": "band gap", "method": {"name": "HSE06, without phonons or spin–orbit coupling", "program": "our DFT code"}, "notes": ["HSE06's band edges were sought on its k-mesh, at points where the ground state's bands lie at or near their edges, and where its own levels pointed to a narrower gap. So a place that symmetry doesn't fix is usually taken from those bands, and is only rough.", "Real 4f levels can lie within the gap, and absorb light below it.", "Coordinates of k are in the reciprocal axes of the conventional cell.", "The remaining notes are on the crystal's structure and ground state.", "Er is calculated as trivalent, with its 4f electrons held in the core, so their moment and levels are left out. Its PAW file is pslibrary's, regenerated with an added f projector that was set by agreement with VASP."], "values": {"band_gap_eV": 5.5, "gap_type": "indirect, but nearly direct", "valence_top_at": "near k = (0.14, 0.1, −0.29)", "conduction_bottom_at": "zone-boundary point k = (0, 0, 0.5)", "least_direct_gap_eV": 5.51, "least_direct_gap_at": "zone-boundary point k = (0, 0, 0.5)"}, "structure": {"cell": {"a": 6.954, "b": 8.012, "c": 8.899, "alpha": 71.43, "beta": 70.02, "gamma": 66.15}, "sites": [["Er", "2i", 0.1652, 0.2739, 0.4099], ["Er", "2i", 0.2419, 0.7376, 0.7953], ["Se", "2i", 0.0733, 0.2235, 0.8027], ["Se", "2i", 0.3531, 0.2514, 0.0343], ["Se", "2i", 0.3869, 0.7624, 0.4105], ["O", "2i", 0.0176, 0.5941, 0.3498], ["O", "2i", 0.0919, 0.2886, 0.1513], ["O", "2i", 0.1387, 0.0572, 0.694], ["O", "2i", 0.15, 0.7938, 0.0501], ["O", "2i", 0.1559, 0.7497, 0.5604], ["O", "2i", 0.3294, 0.4378, 0.8809], ["O", "2i", 0.3427, 0.9904, 0.3461], ["O", "2i", 0.4327, 0.3085, 0.1679], ["O", "2i", 0.4651, 0.2936, 0.4486]], "relaxed_in": "r²SCAN", "starting_structure": "a measured one from the Crystallography Open Database"}, "ground_state": {"method": "r²SCAN", "program": "our DFT code", "energy_above_hull_meV_per_atom": 0, "band_gap_eV": 4.49, "magnetic_order_without_4f_moments": "none"}, "notes_on_the_results": {"notes": ["At their nearest, the two edges' k-points lie 0.17 Å⁻¹ apart."], "on_the_method": {"known_error": "In our tests on crystals other than halides to which it gave 4 to 6 eV, HSE06 missed 14 measured band gaps by 0.4 eV on average, nearly always too narrow, and 28 edges of absorption by as much, either way."}}, "run_times": {"this_property": ["Our DFT code, HSE06 single point with band energies (28 atoms, 12 k-points, bands at 8 k-points): 6.0 min on 16 vCPUs (AMD EPYC)."]}}